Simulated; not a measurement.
{"material": "amorphous Ga₀.₆Lu₀.₄O₁.₅ on 4H-SiC", "family": "amorphous insulators on GaN and silicon carbide", "design": {"channel": "4H-SiC", "host": "Ga", "guest": "Lu", "share": 0.4, "nitrogen": 0}, "what": "one periodic stack of amorphous Ga₀.₆Lu₀.₄O₁.₅ and 4H-SiC(0001), with two interfaces", "formula": "Ga25Lu17C120H24O75Si120", "method": "Quenched from the melt with the learned potential PET-MAD, and partly relaxed in r²SCAN with the channel's inner planes held. The barriers use this stack's line-up, HSE06 edges for the channel, and dielectric-dependent PBE0 edges for the vibrating glass. The channel is two mirrored halves, whose backs are capped with hydrogen and face each other across a gap.", "check_against_measurements": {"summary": "Barriers for holes were compared with 18 photoemission values from three groups, mostly of simple oxides on GaN. A change of insulator within one group's values was 0.63 eV off, against 1.03 eV for predicting no change, but among the metal oxides alone it was hardly better than predicting no change. Barriers for electrons failed the same check (1.6 eV off, no better than no change), and oxynitrides, the interface's own dipole and the other properties are unchecked.", "properties": {"barrier for holes": {"bar": "missed, with an error in a change of 0.63 eV, where 0.5 was allowed and predicting no change gives 1.03", "least_change_taken_as_resolved": "0.65 eV"}}, "failed": {"barrier for electrons": "an error in a change of 1.63 eV, against a bar of 0.50 and 1.60 for predicting no change"}}, "known_limit": "Against 12 measured cases on GaN and SiC, ten of this method's conduction edges were within about 0.8 eV, as often high as low. MgO's was about 3 eV too low, and that of an oxide of Al and Ti 1.5 eV too high. So a change in the barrier for electrons between insulators was no better than predicting none.", "caveats": ["By our own rule, a cell is partly crystallised if its cations' strongest Bragg peak is over half a perfect crystal's. Glassy ones have 0.15 to 0.4 of it, and some lie between.", "The hybrid's gaps of these glasses can miss those of real films by about 2 eV either way. Silica's is 9.9 eV against a measured 8.9 (Afanas'ev and Stesmans, 2000), and MgO's barriers on GaN are 2.3 eV for holes and 0.1 for electrons, against a measured 1.2 and 2.8 (Supardan and colleagues, 2019)."], "quench_ps": 13.8, "partly_crystallised": false, "strongest_bragg_peak_of_the_cations": 0.321, "barriers_ev": {"electrons": -0.089, "holes": 2.049}, "r2scan_gap_at_one_k_point_ev": 2.526, "largest_force_left_ev_angstrom": 0.129, "structure_from_learned_potential": {"lattice_angstrom": [[9.228, 5.328, 0.0], [-9.228, 5.328, 0.0], [0.0, 0.0, 45.457]], "sites_fractional": [["Si", 0.996, 0.5021, 0.6036], ["Si", 0.1633, 0.8343, 0.6034], ["Si", 0.9955, 0.0034, 0.603], ["Si", 0.1663, 0.3392, 0.6043], ["Si", 0.3319, 0.6736, 0.6046], ["Si", 0.3312, 0.1674, 0.6041], ["Si", 0.4991, 0.5042, 0.6029], ["Si", 0.6663, 0.8383, 0.6008], ["Si", 0.495, 0.0008, 0.6041], ["Si", 0.6618, 0.3318, 0.6011], ["Si", 0.8283, 0.6666, 0.6015], ["Si", 0.8295, 0.1705, 0.6013], ["C", 0.1644, 0.6683, 0.5898], ["C", 0.3297, 0.0008, 0.5896], ["C", 0.1652, 0.1694, 0.5902], ["C", 0.3331, 0.5061, 0.5903], ["C", 0.4975, 0.8365, 0.5893], ["C", 0.4958, 0.3354, 0.5892], ["C", 0.6643, 0.6692, 0.5883], ["C", 0.8322, 0.0041, 0.588], ["C", 0.6609, 0.1657, 0.5885], ["C", 0.8299, 0.5002, 0.5885], ["C", 0.997, 0.8354, 0.5899], ["C", 0.999, 0.3373, 0.5895], ["Si", 0.1665, 0.6668, 0.5479], ["Si", 0.3326, 0.0, 0.5479], ["Si", 0.1666, 0.1672, 0.5481], ["Si", 0.3332, 0.5013, 0.5481], ["Si", 0.499, 0.8339, 0.5476], ["Si", 0.4988, 0.3336, 0.5475], ["Si", 0.666, 0.6667, 0.547], ["Si", 0.8335, 0.0009, 0.5469], ["Si", 0.6652, 0.1659, 0.5472], ["Si", 0.833, 0.4998, 0.5472], ["Si", 0.9999, 0.8339, 0.5477], ["Si", 0.0002, 0.3344, 0.5477], ["C", 0.1667, 0.5, 0.5337], ["C", 0.3333, 0.8333, 0.5337], ["C", 0.1667, 1.0, 0.5337], ["C", 0.3333, 0.3333, 0.5337], ["C", 0.5, 0.6667, 0.5337], ["C", 0.5, 0.1667, 0.5337], ["C", 0.6667, 0.5, 0.5337], ["C", 0.8333, 0.8333, 0.5337], ["C", 0.6667, 1.0, 0.5337], ["C", 0.8333, 0.3333, 0.5337], ["C", 0.0, 0.6667, 0.5337], ["C", 0.0, 0.1667, 0.5337], ["Si", 0.1667, 0.5, 0.4921], ["Si", 0.3333, 0.8333, 0.4921], ["Si", 0.1667, 1.0, 0.4921], ["Si", 0.3333, 0.3333, 0.4921], ["Si", 0.5, 0.6667, 0.4921], ["Si", 0.5, 0.1667, 0.4921], ["Si", 0.6667, 0.5, 0.4921], ["Si", 0.8333, 0.8333, 0.4921], ["Si", 0.6667, 1.0, 0.4921], ["Si", 0.8333, 0.3333, 0.4921], ["Si", 0.0, 0.6667, 0.4921], ["Si", 0.0, 0.1667, 0.4921], ["C", 0.1667, 0.6667, 0.4782], ["C", 0.3333, 0.0, 0.4782], ["C", 0.1667, 0.1667, 0.4782], ["C", 0.3333, 0.5, 0.4782], ["C", 0.5, 0.8333, 0.4782], ["C", 0.5, 0.3333, 0.4782], ["C", 0.6667, 0.6667, 0.4782], ["C", 0.8333, 0.0, 0.4782], ["C", 0.6667, 0.1667, 0.4782], ["C", 0.8333, 0.5, 0.4782], ["C", 0.0, 0.8333, 0.4782], ["C", 0.0, 0.3333, 0.4782], ["Si", 0.1667, 0.6667, 0.4367], ["Si", 0.3333, 0.0, 0.4367], ["Si", 0.1667, 0.1667, 0.4367], ["Si", 0.3333, 0.5, 0.4367], ["Si", 0.5, 0.8333, 0.4367], ["Si", 0.5, 0.3333, 0.4367], ["Si", 0.6667, 0.6667, 0.4367], ["Si", 0.8333, 0.0, 0.4367], ["Si", 0.6667, 0.1667, 0.4367], ["Si", 0.8333, 0.5, 0.4367], ["Si", 0.0, 0.8333, 0.4367], ["Si", 0.0, 0.3333, 0.4367], ["C", 1.0, 0.5, 0.423], ["C", 0.1667, 0.8333, 0.423], ["C", 0.0, 0.0, 0.423], ["C", 0.1667, 0.3333, 0.423], ["C", 0.3333, 0.6667, 0.423], ["C", 0.3333, 0.1667, 0.423], ["C", 0.5, 0.5, 0.423], ["C", 0.6667, 0.8333, 0.423], ["C", 0.5, 1.0, 0.423], ["C", 0.6667, 0.3333, 0.423], ["C", 0.8333, 0.6667, 0.423], ["C", 0.8333, 0.1667, 0.423], ["Si", 1.0, 0.5, 0.3813], ["Si", 0.1667, 0.8333, 0.3813], ["Si", 0.0, 0.0, 0.3813], ["Si", 0.1667, 0.3333, 0.3813], ["Si", 0.3333, 0.6667, 0.3813], ["Si", 0.3333, 0.1667, 0.3813], ["Si", 0.5, 0.5, 0.3813], ["Si", 0.6667, 0.8333, 0.3813], ["Si", 0.5, 1.0, 0.3813], ["Si", 0.6667, 0.3333, 0.3813], ["Si", 0.8333, 0.6667, 0.3813], ["Si", 0.8333, 0.1667, 0.3813], ["C", 0.1667, 0.6667, 0.3674], ["C", 0.3333, 0.0, 0.3674], ["C", 0.1667, 0.1667, 0.3674], ["C", 0.3333, 0.5, 0.3674], ["C", 0.5, 0.8333, 0.3674], ["C", 0.5, 0.3333, 0.3674], ["C", 0.6667, 0.6667, 0.3674], ["C", 0.8333, 0.0, 0.3674], ["C", 0.6667, 0.1667, 0.3674], ["C", 0.8333, 0.5, 0.3674], ["C", 0.0, 0.8333, 0.3674], ["C", 0.0, 0.3333, 0.3674], ["H", 0.1667, 0.6667, 0.3439], ["H", 0.3333, 0.0, 0.3439], ["H", 0.1667, 0.1667, 0.3439], ["H", 0.3333, 0.5, 0.3439], ["H", 0.5, 0.8333, 0.3439], ["H", 0.5, 0.3333, 0.3439], ["H", 0.6667, 0.6667, 0.3439], ["H", 0.8333, 0.0, 0.3439], ["H", 0.6667, 0.1667, 0.3439], ["H", 0.8333, 0.5, 0.3439], ["H", 0.0, 0.8333, 0.3439], ["H", 0.0, 0.3333, 0.3439], ["Si", 0.9975, 0.4993, 0.0001], ["Si", 0.17, 0.8366, 0.0018], ["Si", 0.0016, 0.9996, 0.0006], ["Si", 0.168, 0.3354, 0.9994], ["Si", 0.335, 0.6633, 0.9981], ["Si", 0.3336, 0.1649, 0.0015], ["Si", 0.5044, 0.4948, 0.9976], ["Si", 0.6665, 0.8322, 0.9993], ["Si", 0.5001, 0.9995, 0.9998], ["Si", 0.668, 0.3295, 0.0028], ["Si", 0.836, 0.6685, 0.0003], ["Si", 0.8306, 0.1635, 0.0001], ["C", 0.1676, 0.6647, 0.013], ["C", 0.3365, 0.0005, 0.0151], ["C", 0.1665, 0.1681, 0.0136], ["C", 0.3373, 0.4986, 0.0124], ["C", 0.4997, 0.8316, 0.0126], ["C", 0.5015, 0.3321, 0.0144], ["C", 0.6664, 0.6655, 0.0127], ["C", 0.833, 0.9988, 0.0136], ["C", 0.6671, 0.1626, 0.0149], ["C", 0.8338, 0.5008, 0.0145], ["C", 0.0014, 0.8341, 0.0147], ["C", 0.9987, 0.332, 0.013], ["Si", 0.167, 0.6661, 0.055], ["Si", 0.3343, 0.0002, 0.056], ["Si", 0.1665, 0.1671, 0.0554], ["Si", 0.3345, 0.4998, 0.0547], ["Si", 0.4997, 0.8328, 0.0548], ["Si", 0.5001, 0.3336, 0.0556], ["Si", 0.6661, 0.6663, 0.0548], ["Si", 0.833, 0.9998, 0.0553], ["Si", 0.6666, 0.1654, 0.0559], ["Si", 0.8338, 0.5007, 0.0558], ["Si", 0.0001, 0.8336, 0.0558], ["Si", 0.9997, 0.333, 0.0552], ["C", 0.1667, 0.5, 0.0691], ["C", 0.3333, 0.8333, 0.0691], ["C", 0.1667, 1.0, 0.0691], ["C", 0.3333, 0.3333, 0.0691], ["C", 0.5, 0.6667, 0.0691], ["C", 0.5, 0.1667, 0.0691], ["C", 0.6667, 0.5, 0.0691], ["C", 0.8333, 0.8333, 0.0691], ["C", 0.6667, 1.0, 0.0691], ["C", 0.8333, 0.3333, 0.0691], ["C", 0.0, 0.6667, 0.0691], ["C", 0.0, 0.1667, 0.0691], ["Si", 0.1667, 0.5, 0.1108], ["Si", 0.3333, 0.8333, 0.1108], ["Si", 0.1667, 1.0, 0.1108], ["Si", 0.3333, 0.3333, 0.1108], ["Si", 0.5, 0.6667, 0.1108], ["Si", 0.5, 0.1667, 0.1108], ["Si", 0.6667, 0.5, 0.1108], ["Si", 0.8333, 0.8333, 0.1108], ["Si", 0.6667, 1.0, 0.1108], ["Si", 0.8333, 0.3333, 0.1108], ["Si", 0.0, 0.6667, 0.1108], ["Si", 0.0, 0.1667, 0.1108], ["C", 0.1667, 0.6667, 0.1247], ["C", 0.3333, 0.0, 0.1247], ["C", 0.1667, 0.1667, 0.1247], ["C", 0.3333, 0.5, 0.1247], ["C", 0.5, 0.8333, 0.1247], ["C", 0.5, 0.3333, 0.1247], ["C", 0.6667, 0.6667, 0.1247], ["C", 0.8333, 0.0, 0.1247], ["C", 0.6667, 0.1667, 0.1247], ["C", 0.8333, 0.5, 0.1247], ["C", 0.0, 0.8333, 0.1247], ["C", 0.0, 0.3333, 0.1247], ["Si", 0.1667, 0.6667, 0.1662], ["Si", 0.3333, 0.0, 0.1662], ["Si", 0.1667, 0.1667, 0.1662], ["Si", 0.3333, 0.5, 0.1662], ["Si", 0.5, 0.8333, 0.1662], ["Si", 0.5, 0.3333, 0.1662], ["Si", 0.6667, 0.6667, 0.1662], ["Si", 0.8333, 0.0, 0.1662], ["Si", 0.6667, 0.1667, 0.1662], ["Si", 0.8333, 0.5, 0.1662], ["Si", 0.0, 0.8333, 0.1662], ["Si", 0.0, 0.3333, 0.1662], ["C", 1.0, 0.5, 0.1799], ["C", 0.1667, 0.8333, 0.1799], ["C", 0.0, 0.0, 0.1799], ["C", 0.1667, 0.3333, 0.1799], ["C", 0.3333, 0.6667, 0.1799], ["C", 0.3333, 0.1667, 0.1799], ["C", 0.5, 0.5, 0.1799], ["C", 0.6667, 0.8333, 0.1799], ["C", 0.5, 1.0, 0.1799], ["C", 0.6667, 0.3333, 0.1799], ["C", 0.8333, 0.6667, 0.1799], ["C", 0.8333, 0.1667, 0.1799], ["Si", 1.0, 0.5, 0.2216], ["Si", 0.1667, 0.8333, 0.2216], ["Si", 0.0, 0.0, 0.2216], ["Si", 0.1667, 0.3333, 0.2216], ["Si", 0.3333, 0.6667, 0.2216], ["Si", 0.3333, 0.1667, 0.2216], ["Si", 0.5, 0.5, 0.2216], ["Si", 0.6667, 0.8333, 0.2216], ["Si", 0.5, 1.0, 0.2216], ["Si", 0.6667, 0.3333, 0.2216], ["Si", 0.8333, 0.6667, 0.2216], ["Si", 0.8333, 0.1667, 0.2216], ["C", 0.1667, 0.6667, 0.2354], ["C", 0.3333, 0.0, 0.2354], ["C", 0.1667, 0.1667, 0.2354], ["C", 0.3333, 0.5, 0.2354], ["C", 0.5, 0.8333, 0.2354], ["C", 0.5, 0.3333, 0.2354], ["C", 0.6667, 0.6667, 0.2354], ["C", 0.8333, 0.0, 0.2354], ["C", 0.6667, 0.1667, 0.2354], ["C", 0.8333, 0.5, 0.2354], ["C", 0.0, 0.8333, 0.2354], ["C", 0.0, 0.3333, 0.2354], ["H", 0.1667, 0.6667, 0.259], ["H", 0.3333, 0.0, 0.259], ["H", 0.1667, 0.1667, 0.259], ["H", 0.3333, 0.5, 0.259], ["H", 0.5, 0.8333, 0.259], ["H", 0.5, 0.3333, 0.259], ["H", 0.6667, 0.6667, 0.259], ["H", 0.8333, 0.0, 0.259], ["H", 0.6667, 0.1667, 0.259], ["H", 0.8333, 0.5, 0.259], ["H", 0.0, 0.8333, 0.259], ["H", 0.0, 0.3333, 0.259], ["O", 0.6764, 0.8498, 0.6369], ["Lu", 0.7103, 0.9254, 0.7745], ["O", 0.2934, 0.8719, 0.813], ["O", 0.9848, 0.5064, 0.6396], ["O", 0.8782, 0.4296, 0.7864], ["O", 0.9291, 0.2803, 0.911], ["O", 0.7103, 0.9105, 0.6912], ["Ga", 0.3216, 0.0369, 0.835], ["O", 0.6277, 0.4478, 0.7666], ["Ga", 0.2956, 0.8198, 0.6684], ["O", 0.4925, 0.831, 0.7546], ["O", 0.847, 0.68, 0.9644], ["Ga", 0.5751, 0.3697, 0.9407], ["O", 0.7487, 0.1065, 0.7469], ["O", 0.9849, 0.4968, 0.9636], ["O", 0.653, 0.6413, 0.6977], ["O", 0.2652, 0.1773, 0.843], ["Ga", 0.4119, 0.8994, 0.889], ["O", 0.4699, 0.0797, 0.7513], ["Lu", 0.3152, 0.8605, 0.7692], ["Lu", 0.6222, 0.2404, 0.8823], ["O", 0.4931, 0.1986, 0.8127], ["O", 0.1734, 0.3467, 0.6397], ["Ga", 0.8532, 0.833, 0.9422], ["O", 0.0396, 0.2518, 0.8442], ["Ga", 0.4573, 0.3317, 0.8306], ["Lu", 0.0352, 0.1698, 0.9308], ["O", 0.1988, 0.6352, 0.7534], ["Lu", 0.8272, 0.0829, 0.8383], ["O", 0.9354, 0.7672, 0.7933], ["O", 0.8827, 0.6054, 0.7395], ["Ga", 0.0414, 0.7389, 0.7188], ["O", 0.1788, 0.1886, 0.7119], ["O", 0.4458, 0.0511, 0.8643], ["O", 0.5096, 0.3256, 0.6872], ["O", 0.2507, 0.388, 0.9043], ["O", 0.8811, 0.9254, 0.7421], ["O", 0.2754, 0.8889, 0.9152], ["O", 0.8194, 0.169, 0.637], ["O", 0.3338, 0.1608, 0.966], ["Lu", 0.8809, 0.3347, 0.6759], ["Lu", 0.6627, 0.4715, 0.7188], ["Ga", 0.6512, 0.4749, 0.6581], ["O", 0.8351, 0.9681, 0.9173], ["O", 0.4798, 0.9984, 0.6404], ["O", 0.7416, 0.4042, 0.9164], ["Lu", 0.6466, 0.2001, 0.7817], ["O", 0.1394, 0.566, 0.9138], ["Ga", 0.1976, 0.7454, 0.8448], ["O", 0.1508, 0.8835, 0.7449], ["O", 0.8214, 0.162, 0.9625], ["O", 0.5081, 0.3671, 0.8695], ["O", 0.4469, 0.2147, 0.9166], ["O", 0.9829, 0.0105, 0.6393], ["Ga", 0.0309, 0.4546, 0.7573], ["Ga", 0.246, 0.5066, 0.9359], ["O", 0.3338, 0.1649, 0.6404], ["O", 0.6463, 0.7085, 0.7941], ["Lu", 0.0816, 0.4166, 0.8774], ["Ga", 0.3681, 0.656, 0.735], ["O", 0.153, 0.8213, 0.6399], ["Ga", 0.8134, 0.8236, 0.7064], ["O", 0.7915, 0.2857, 0.8501], ["Lu", 0.5257, 0.6998, 0.6682], ["O", 0.4064, 0.7564, 0.6985], ["O", 0.675, 0.318, 0.9671], ["O", 0.3368, 0.6555, 0.9622], ["O", 0.5019, 0.0034, 0.9634], ["Ga", 0.6857, 0.9901, 0.9373], ["O", 0.9668, 0.377, 0.7207], ["Lu", 0.5719, 0.0016, 0.7154], ["O", 0.1461, 0.1085, 0.9009], ["Lu", 0.0019, 0.9204, 0.8784], ["O", 0.5173, 0.5193, 0.6396], ["O", 0.0525, 0.5559, 0.8441], ["O", 0.1203, 0.6857, 0.6888], ["Lu", 0.1609, 0.1821, 0.6659], ["O", 0.3324, 0.7345, 0.8674], ["O", 0.8106, 0.5042, 0.6826], ["Ga", 0.3248, 0.259, 0.8895], ["O", 0.5154, 0.4802, 0.9615], ["O", 0.8178, 0.6536, 0.6378], ["O", 0.386, 0.4197, 0.8068], ["O", 0.3441, 0.6953, 0.6411], ["O", 0.1816, 0.8545, 0.9664], ["Ga", 0.8227, 0.021, 0.6581], ["O", 0.1628, 0.3428, 0.9629], ["Ga", 0.8452, 0.3424, 0.9402], ["Lu", 0.0687, 0.7013, 0.9329], ["O", 0.1934, 0.1056, 0.7741], ["O", 0.9676, 0.8174, 0.6907], ["O", 0.6777, 0.8407, 0.9625], ["O", 0.9535, 0.1679, 0.6836], ["O", 0.7588, 0.5436, 0.823], ["Ga", 0.8236, 0.5747, 0.7786], ["O", 0.6721, 0.0481, 0.8061], ["O", 0.3629, 0.9982, 0.6919], ["O", 0.4296, 0.5297, 0.7427], ["O", 0.9365, 0.7738, 0.9123], ["O", 0.9257, 0.0303, 0.7983], ["Ga", 0.3527, 0.0273, 0.9437], ["O", 0.5983, 0.0215, 0.9056], ["O", 0.8198, 0.8714, 0.8494], ["O", 0.6499, 0.3223, 0.6373], ["O", 0.996, 0.9986, 0.9645], ["O", 0.1376, 0.8757, 0.8538], ["Ga", 0.9749, 0.6685, 0.661], ["Lu", 0.9833, 0.1836, 0.7308], ["Ga", 0.5109, 0.5311, 0.778], ["O", 0.0795, 0.3229, 0.7704], ["Ga", 0.7889, 0.7373, 0.8216], ["O", 0.663, 0.1823, 0.6877], ["Lu", 0.2963, 0.1048, 0.7308], ["Ga", 0.0143, 0.9413, 0.7729], ["Lu", 0.1505, 0.2398, 0.8051], ["Ga", 0.4968, 0.1585, 0.6655], ["Ga", 0.8703, 0.4541, 0.8295]]}, "structure_after_r2scan": {"lattice_angstrom": [[9.228, 5.328, 0.0], [-9.228, 5.328, 0.0], [0.0, 0.0, 45.457]], "sites_fractional": [["Si", 0.9961, 0.4991, 0.6032], ["Si", 0.1646, 0.8324, 0.603], ["Si", 0.9958, 0.0006, 0.6025], ["Si", 0.1664, 0.337, 0.6044], ["Si", 0.3326, 0.6715, 0.604], ["Si", 0.3325, 0.1651, 0.6043], ["Si", 0.4996, 0.5007, 0.6027], ["Si", 0.6669, 0.8373, 0.6003], ["Si", 0.4965, 0.9999, 0.6035], ["Si", 0.661, 0.3303, 0.602], ["Si", 0.8311, 0.6664, 0.6009], ["Si", 0.8308, 0.1688, 0.6013], ["C", 0.1646, 0.6661, 0.5895], ["C", 0.3304, 0.9992, 0.5894], ["C", 0.166, 0.1676, 0.5903], ["C", 0.3337, 0.5039, 0.5904], ["C", 0.4981, 0.8349, 0.5889], ["C", 0.4962, 0.333, 0.5891], ["C", 0.6651, 0.6677, 0.5884], ["C", 0.8329, 0.0027, 0.5877], ["C", 0.6626, 0.166, 0.5888], ["C", 0.8295, 0.4981, 0.5886], ["C", 0.9987, 0.8343, 0.5894], ["C", 0.9996, 0.3353, 0.5893], ["Si", 0.1666, 0.6663, 0.5478], ["Si", 0.3327, 0.9998, 0.5478], ["Si", 0.1668, 0.1669, 0.5482], ["Si", 0.3334, 0.5009, 0.5481], ["Si", 0.4991, 0.8336, 0.5475], ["Si", 0.4988, 0.333, 0.5476], ["Si", 0.6661, 0.6664, 0.5471], ["Si", 0.8336, 0.0008, 0.5468], ["Si", 0.6655, 0.1663, 0.5474], ["Si", 0.8325, 0.4991, 0.5473], ["Si", 0.0003, 0.8338, 0.5475], ["Si", 0.0003, 0.334, 0.5477], ["C", 0.1667, 0.5, 0.5337], ["C", 0.3333, 0.8333, 0.5337], ["C", 0.1667, 1.0, 0.5337], ["C", 0.3333, 0.3333, 0.5337], ["C", 0.5, 0.6667, 0.5337], ["C", 0.5, 0.1667, 0.5337], ["C", 0.6667, 0.5, 0.5337], ["C", 0.8333, 0.8333, 0.5337], ["C", 0.6667, 1.0, 0.5337], ["C", 0.8333, 0.3333, 0.5337], ["C", 0.0, 0.6667, 0.5337], ["C", 0.0, 0.1667, 0.5337], ["Si", 0.1667, 0.5, 0.4921], ["Si", 0.3333, 0.8333, 0.4921], ["Si", 0.1667, 1.0, 0.4921], ["Si", 0.3333, 0.3333, 0.4921], ["Si", 0.5, 0.6667, 0.4921], ["Si", 0.5, 0.1667, 0.4921], ["Si", 0.6667, 0.5, 0.4921], ["Si", 0.8333, 0.8333, 0.4921], ["Si", 0.6667, 1.0, 0.4921], ["Si", 0.8333, 0.3333, 0.4921], ["Si", 0.0, 0.6667, 0.4921], ["Si", 0.0, 0.1667, 0.4921], ["C", 0.1667, 0.6667, 0.4782], ["C", 0.3333, 0.0, 0.4782], ["C", 0.1667, 0.1667, 0.4782], ["C", 0.3333, 0.5, 0.4782], ["C", 0.5, 0.8333, 0.4782], ["C", 0.5, 0.3333, 0.4782], ["C", 0.6667, 0.6667, 0.4782], ["C", 0.8333, 0.0, 0.4782], ["C", 0.6667, 0.1667, 0.4782], ["C", 0.8333, 0.5, 0.4782], ["C", 0.0, 0.8333, 0.4782], ["C", 0.0, 0.3333, 0.4782], ["Si", 0.1667, 0.6667, 0.4367], ["Si", 0.3333, 0.0, 0.4367], ["Si", 0.1667, 0.1667, 0.4367], ["Si", 0.3333, 0.5, 0.4367], ["Si", 0.5, 0.8333, 0.4367], ["Si", 0.5, 0.3333, 0.4367], ["Si", 0.6667, 0.6667, 0.4367], ["Si", 0.8333, 0.0, 0.4367], ["Si", 0.6667, 0.1667, 0.4367], ["Si", 0.8333, 0.5, 0.4367], ["Si", 0.0, 0.8333, 0.4367], ["Si", 0.0, 0.3333, 0.4367], ["C", 1.0, 0.5, 0.423], ["C", 0.1667, 0.8333, 0.423], ["C", 0.0, 0.0, 0.423], ["C", 0.1667, 0.3333, 0.423], ["C", 0.3333, 0.6667, 0.423], ["C", 0.3333, 0.1667, 0.423], ["C", 0.5, 0.5, 0.423], ["C", 0.6667, 0.8333, 0.423], ["C", 0.5, 1.0, 0.423], ["C", 0.6667, 0.3333, 0.423], ["C", 0.8333, 0.6667, 0.423], ["C", 0.8333, 0.1667, 0.423], ["Si", 1.0, 0.5, 0.3813], ["Si", 0.1667, 0.8333, 0.3813], ["Si", 0.0, 0.0, 0.3813], ["Si", 0.1667, 0.3333, 0.3813], ["Si", 0.3333, 0.6667, 0.3813], ["Si", 0.3333, 0.1667, 0.3813], ["Si", 0.5, 0.5, 0.3813], ["Si", 0.6667, 0.8333, 0.3813], ["Si", 0.5, 1.0, 0.3813], ["Si", 0.6667, 0.3333, 0.3813], ["Si", 0.8333, 0.6667, 0.3813], ["Si", 0.8333, 0.1667, 0.3813], ["C", 0.1667, 0.6667, 0.3674], ["C", 0.3333, 0.0, 0.3674], ["C", 0.1667, 0.1667, 0.3674], ["C", 0.3333, 0.5, 0.3674], ["C", 0.5, 0.8333, 0.3674], ["C", 0.5, 0.3333, 0.3674], ["C", 0.6667, 0.6667, 0.3674], ["C", 0.8333, 0.0, 0.3674], ["C", 0.6667, 0.1667, 0.3674], ["C", 0.8333, 0.5, 0.3674], ["C", 0.0, 0.8333, 0.3674], ["C", 0.0, 0.3333, 0.3674], ["H", 0.1667, 0.6667, 0.3439], ["H", 0.3333, 0.0, 0.3439], ["H", 0.1667, 0.1667, 0.3439], ["H", 0.3333, 0.5, 0.3439], ["H", 0.5, 0.8333, 0.3439], ["H", 0.5, 0.3333, 0.3439], ["H", 0.6667, 0.6667, 0.3439], ["H", 0.8333, 0.0, 0.3439], ["H", 0.6667, 0.1667, 0.3439], ["H", 0.8333, 0.5, 0.3439], ["H", 0.0, 0.8333, 0.3439], ["H", 0.0, 0.3333, 0.3439], ["Si", 0.0001, 0.5001, 0.0003], ["Si", 0.1705, 0.8353, 0.0016], ["Si", 0.002, 0.9984, 0.001], ["Si", 0.1687, 0.3354, 0.9996], ["Si", 0.3354, 0.6637, 0.998], ["Si", 0.3317, 0.1636, 0.0008], ["Si", 0.5069, 0.4955, 0.9975], ["Si", 0.6674, 0.8324, 0.9992], ["Si", 0.5006, 0.9996, 0.0004], ["Si", 0.6704, 0.3288, 0.0028], ["Si", 0.8361, 0.6679, 0.9997], ["Si", 0.8323, 0.1632, 0.0009], ["C", 0.1689, 0.665, 0.0132], ["C", 0.3358, 0.0003, 0.0151], ["C", 0.1666, 0.1681, 0.0138], ["C", 0.3388, 0.499, 0.0122], ["C", 0.5003, 0.8313, 0.0127], ["C", 0.5018, 0.3304, 0.0137], ["C", 0.6677, 0.6657, 0.0126], ["C", 0.834, 0.9981, 0.0138], ["C", 0.6681, 0.1625, 0.0152], ["C", 0.8351, 0.5012, 0.0143], ["C", 0.0018, 0.8327, 0.0144], ["C", 0.0001, 0.3326, 0.0133], ["Si", 0.1672, 0.6661, 0.0551], ["Si", 0.334, 0.0002, 0.0558], ["Si", 0.1665, 0.1671, 0.0553], ["Si", 0.3349, 0.5, 0.0545], ["Si", 0.4997, 0.8325, 0.0548], ["Si", 0.5, 0.3331, 0.0553], ["Si", 0.6664, 0.6663, 0.0547], ["Si", 0.8331, 0.9996, 0.0554], ["Si", 0.6666, 0.1654, 0.056], ["Si", 0.834, 0.501, 0.0556], ["Si", 1.0, 0.833, 0.0556], ["Si", 0.9998, 0.3331, 0.0552], ["C", 0.1667, 0.5, 0.0691], ["C", 0.3333, 0.8333, 0.0691], ["C", 0.1667, 1.0, 0.0691], ["C", 0.3333, 0.3333, 0.0691], ["C", 0.5, 0.6667, 0.0691], ["C", 0.5, 0.1667, 0.0691], ["C", 0.6667, 0.5, 0.0691], ["C", 0.8333, 0.8333, 0.0691], ["C", 0.6667, 1.0, 0.0691], ["C", 0.8333, 0.3333, 0.0691], ["C", 0.0, 0.6667, 0.0691], ["C", 0.0, 0.1667, 0.0691], ["Si", 0.1667, 0.5, 0.1108], ["Si", 0.3333, 0.8333, 0.1108], ["Si", 0.1667, 1.0, 0.1108], ["Si", 0.3333, 0.3333, 0.1108], ["Si", 0.5, 0.6667, 0.1108], ["Si", 0.5, 0.1667, 0.1108], ["Si", 0.6667, 0.5, 0.1108], ["Si", 0.8333, 0.8333, 0.1108], ["Si", 0.6667, 1.0, 0.1108], ["Si", 0.8333, 0.3333, 0.1108], ["Si", 0.0, 0.6667, 0.1108], ["Si", 0.0, 0.1667, 0.1108], ["C", 0.1667, 0.6667, 0.1247], ["C", 0.3333, 0.0, 0.1247], ["C", 0.1667, 0.1667, 0.1247], ["C", 0.3333, 0.5, 0.1247], ["C", 0.5, 0.8333, 0.1247], ["C", 0.5, 0.3333, 0.1247], ["C", 0.6667, 0.6667, 0.1247], ["C", 0.8333, 0.0, 0.1247], ["C", 0.6667, 0.1667, 0.1247], ["C", 0.8333, 0.5, 0.1247], ["C", 0.0, 0.8333, 0.1247], ["C", 0.0, 0.3333, 0.1247], ["Si", 0.1667, 0.6667, 0.1662], ["Si", 0.3333, 0.0, 0.1662], ["Si", 0.1667, 0.1667, 0.1662], ["Si", 0.3333, 0.5, 0.1662], ["Si", 0.5, 0.8333, 0.1662], ["Si", 0.5, 0.3333, 0.1662], ["Si", 0.6667, 0.6667, 0.1662], ["Si", 0.8333, 0.0, 0.1662], ["Si", 0.6667, 0.1667, 0.1662], ["Si", 0.8333, 0.5, 0.1662], ["Si", 0.0, 0.8333, 0.1662], ["Si", 0.0, 0.3333, 0.1662], ["C", 1.0, 0.5, 0.1799], ["C", 0.1667, 0.8333, 0.1799], ["C", 0.0, 0.0, 0.1799], ["C", 0.1667, 0.3333, 0.1799], ["C", 0.3333, 0.6667, 0.1799], ["C", 0.3333, 0.1667, 0.1799], ["C", 0.5, 0.5, 0.1799], ["C", 0.6667, 0.8333, 0.1799], ["C", 0.5, 1.0, 0.1799], ["C", 0.6667, 0.3333, 0.1799], ["C", 0.8333, 0.6667, 0.1799], ["C", 0.8333, 0.1667, 0.1799], ["Si", 1.0, 0.5, 0.2216], ["Si", 0.1667, 0.8333, 0.2216], ["Si", 0.0, 0.0, 0.2216], ["Si", 0.1667, 0.3333, 0.2216], ["Si", 0.3333, 0.6667, 0.2216], ["Si", 0.3333, 0.1667, 0.2216], ["Si", 0.5, 0.5, 0.2216], ["Si", 0.6667, 0.8333, 0.2216], ["Si", 0.5, 1.0, 0.2216], ["Si", 0.6667, 0.3333, 0.2216], ["Si", 0.8333, 0.6667, 0.2216], ["Si", 0.8333, 0.1667, 0.2216], ["C", 0.1667, 0.6667, 0.2354], ["C", 0.3333, 0.0, 0.2354], ["C", 0.1667, 0.1667, 0.2354], ["C", 0.3333, 0.5, 0.2354], ["C", 0.5, 0.8333, 0.2354], ["C", 0.5, 0.3333, 0.2354], ["C", 0.6667, 0.6667, 0.2354], ["C", 0.8333, 0.0, 0.2354], ["C", 0.6667, 0.1667, 0.2354], ["C", 0.8333, 0.5, 0.2354], ["C", 0.0, 0.8333, 0.2354], ["C", 0.0, 0.3333, 0.2354], ["H", 0.1667, 0.6667, 0.259], ["H", 0.3333, 0.0, 0.259], ["H", 0.1667, 0.1667, 0.259], ["H", 0.3333, 0.5, 0.259], ["H", 0.5, 0.8333, 0.259], ["H", 0.5, 0.3333, 0.259], ["H", 0.6667, 0.6667, 0.259], ["H", 0.8333, 0.0, 0.259], ["H", 0.6667, 0.1667, 0.259], ["H", 0.8333, 0.5, 0.259], ["H", 0.0, 0.8333, 0.259], ["H", 0.0, 0.3333, 0.259], ["O", 0.6764, 0.8485, 0.6364], ["Lu", 0.7246, 0.9076, 0.775], ["O", 0.332, 0.8462, 0.8126], ["O", 0.9842, 0.5001, 0.6391], ["O", 0.9049, 0.417, 0.7859], ["O", 0.9405, 0.2711, 0.9136], ["O", 0.7171, 0.8937, 0.6907], ["Ga", 0.3466, 0.0058, 0.8334], ["O", 0.6469, 0.4225, 0.7688], ["Ga", 0.2957, 0.8094, 0.6667], ["O", 0.5091, 0.8112, 0.7557], ["O", 0.8441, 0.6749, 0.9634], ["Ga", 0.6101, 0.3953, 0.9414], ["O", 0.7589, 0.0858, 0.7466], ["O", 0.9955, 0.4992, 0.9636], ["O", 0.6566, 0.6198, 0.6917], ["O", 0.2549, 0.117, 0.8354], ["Ga", 0.4354, 0.9056, 0.8913], ["O", 0.481, 0.0565, 0.7513], ["Lu", 0.3267, 0.8392, 0.7681], ["Lu", 0.6416, 0.243, 0.8833], ["O", 0.5125, 0.1798, 0.8126], ["O", 0.1722, 0.3424, 0.6399], ["Ga", 0.8675, 0.8319, 0.9405], ["O", 0.0533, 0.2221, 0.8448], ["Ga", 0.4427, 0.287, 0.8306], ["Lu", 0.0536, 0.1633, 0.9317], ["O", 0.223, 0.6115, 0.7539], ["Lu", 0.846, 0.051, 0.8387], ["O", 0.963, 0.7538, 0.7914], ["O", 0.8822, 0.5911, 0.7384], ["Ga", 0.0453, 0.7181, 0.718], ["O", 0.1748, 0.1578, 0.7101], ["O", 0.4681, 0.0513, 0.865], ["O", 0.4908, 0.2733, 0.6971], ["O", 0.2641, 0.3879, 0.9064], ["O", 0.8849, 0.8995, 0.741], ["O", 0.2895, 0.8953, 0.9149], ["O", 0.8239, 0.1655, 0.637], ["O", 0.3185, 0.1518, 0.9652], ["Lu", 0.8885, 0.3277, 0.6763], ["Lu", 0.6517, 0.4556, 0.7201], ["Ga", 0.6736, 0.4963, 0.6574], ["O", 0.8461, 0.9685, 0.9178], ["O", 0.484, 0.9968, 0.6396], ["O", 0.7675, 0.4155, 0.9166], ["Lu", 0.6618, 0.1854, 0.7806], ["O", 0.147, 0.5597, 0.9105], ["Ga", 0.247, 0.7218, 0.8459], ["O", 0.1611, 0.8618, 0.7434], ["O", 0.8262, 0.1613, 0.9637], ["O", 0.5005, 0.3445, 0.8681], ["O", 0.477, 0.2341, 0.9194], ["O", 0.9825, 0.0019, 0.6388], ["Ga", 0.0513, 0.4364, 0.757], ["Ga", 0.2489, 0.5061, 0.9359], ["O", 0.3364, 0.1613, 0.6406], ["O", 0.6719, 0.6917, 0.7961], ["Lu", 0.0752, 0.3865, 0.877], ["Ga", 0.3951, 0.6363, 0.736], ["O", 0.155, 0.8171, 0.6395], ["Ga", 0.8177, 0.8037, 0.7046], ["O", 0.8332, 0.2988, 0.8549], ["Lu", 0.5267, 0.6926, 0.6665], ["O", 0.4176, 0.7334, 0.7005], ["O", 0.6862, 0.3196, 0.9672], ["O", 0.3327, 0.6557, 0.962], ["O", 0.5023, 0.0061, 0.9644], ["Ga", 0.7044, 0.9944, 0.9381], ["O", 0.9784, 0.3629, 0.7208], ["Lu", 0.5812, 0.9823, 0.7153], ["O", 0.1749, 0.114, 0.901], ["Lu", 0.0629, 0.9268, 0.8753], ["O", 0.5183, 0.5114, 0.6395], ["O", 0.1007, 0.5357, 0.8404], ["O", 0.1258, 0.6685, 0.6875], ["Lu", 0.1614, 0.1726, 0.6647], ["O", 0.3901, 0.7445, 0.8703], ["O", 0.8079, 0.4887, 0.6832], ["Ga", 0.3536, 0.2764, 0.8969], ["O", 0.5236, 0.4834, 0.9614], ["O", 0.828, 0.6575, 0.6374], ["O", 0.3934, 0.3932, 0.8062], ["O", 0.3452, 0.6915, 0.6407], ["O", 0.1832, 0.8486, 0.9661], ["Ga", 0.824, 0.0147, 0.6578], ["O", 0.1647, 0.3419, 0.9631], ["Ga", 0.8576, 0.3394, 0.9414], ["Lu", 0.083, 0.6975, 0.9316], ["O", 0.2035, 0.0917, 0.7697], ["O", 0.9735, 0.7989, 0.6898], ["O", 0.6786, 0.8408, 0.9627], ["O", 0.9557, 0.1576, 0.6832], ["O", 0.8009, 0.5383, 0.8232], ["Ga", 0.8453, 0.5579, 0.7784], ["O", 0.6999, 0.042, 0.8065], ["O", 0.372, 0.9737, 0.6914], ["O", 0.481, 0.5259, 0.7431], ["O", 0.9666, 0.7887, 0.9116], ["O", 0.9388, 0.0052, 0.7976], ["Ga", 0.3553, 0.0243, 0.9455], ["O", 0.6176, 0.0365, 0.9081], ["O", 0.8639, 0.8592, 0.8501], ["O", 0.6452, 0.3241, 0.6386], ["O", 0.9991, 0.9942, 0.9649], ["O", 0.1706, 0.8383, 0.8546], ["Ga", 0.9822, 0.6606, 0.6605], ["Lu", 0.9885, 0.1618, 0.73], ["Ga", 0.5368, 0.5112, 0.7811], ["O", 0.094, 0.2997, 0.7687], ["Ga", 0.8269, 0.7279, 0.8215], ["O", 0.6721, 0.1633, 0.6868], ["Lu", 0.3171, 0.0959, 0.7271], ["Ga", 0.0325, 0.9202, 0.769], ["Lu", 0.1579, 0.2103, 0.8033], ["Ga", 0.5074, 0.1502, 0.6666], ["Ga", 0.9105, 0.4493, 0.8289]]}, "definitions": "The barrier for holes is the channel's valence edge less the insulator's, and that for electrons is the insulator's conduction edge less the channel's. By our own rule, the glass's valence edge passes over one filled level for every 20 anions, which in oxides usually puts it 0.2 to 0.7 eV under the highest, and with nitrogen can put it further. Its conduction edge passes over up to as many empty levels that are spread over fewer than ten atoms.", "run_times": ["r²SCAN and HSE06 on the channel's crystal (8 atoms): 8 s on 16 vCPUs (Intel Xeon).", "melt, quench and vibrations of the glass with PET-MAD, 6 runs (115 atoms): 1,586 to 1,708 s each on 4 vCPUs (AMD EPYC, Intel Xeon).", "r²SCAN relaxation of the glass in the DFT code, 6 runs (115 atoms): 341 to 1,049 s each on 16 vCPUs (Intel Xeon).", "levels of the glass in the DFT code, once with HSE06 and twice with dielectric-dependent PBE0, 6 runs (115 atoms): 651 to 1,281 s each on 16 vCPUs (Intel Xeon).", "melt and quench of the insulator on the channel with PET-MAD, 10 runs (285 atoms): 728 to 1,676 s each on 16 vCPUs (AMD EPYC, Intel Xeon).", "r²SCAN relaxation of the stack in the DFT code, 10 runs (381 atoms): 230 to 863 s each on 16 vCPUs (Intel Xeon)."]}